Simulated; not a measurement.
{"formula": "Ga2AlAsTe3", "space_group": "Cm", "property": "electronic permittivity and Born charges", "method": {"name": "HSE06 perturbation theory, with the ions held, on the structure from r²SCAN+rVV10", "program": "dft", "known_error": "In our tests of HSE06 on 19 crystals without moments, the electronic permittivity was typically 2% from the measured one, and at worst 35% too low."}, "notes": ["The structure's stability wasn't tested in HSE06.", "The values leave out spin–orbit coupling."], "caution": "Some of these results are doubtful; see the notes after them.", "values": {"electronic_permittivity": null, "refractive_index": null, "principal_refractive_indices": null, "birefringence": null, "reflectance_below_the_gap": null, "electronic_polarisability_Å3_per_formula_unit": null, "electronic_permittivity_tensor": null, "born_charges_e": null}, "structure": {"cell": {"a": 13.682, "b": 4.105, "c": 7.17, "beta": 99.07}, "sites": [["Ga", "2a", 0, 0, 0], ["Ga", "2a", 0.2523, 0, 0.7583], ["Al", "2a", 0.4989, 0, 0.5317], ["As", "2a", 0.0681, 0, 0.7024], ["Te", "2a", 0.311, 0, 0.4396], ["Te", "2a", 0.5772, 0, 0.2088], ["Te", "2a", 0.8075, 0, 0.9878]], "relaxed_in": "r²SCAN+rVV10", "starting_structure": "a calculated one, made by putting other elements into a structure from the Materials Project or the Crystallography Open Database and relaxing it with the learned potential PET-OMat"}, "ground_state": {"method": "r²SCAN+rVV10", "program": "dft", "energy_above_hull_meV_per_atom": 23, "magnetic_order": "none"}, "notes_on_the_results": {"notes": ["The numbers that follow are only as calculated, and are too unsure to count as results. The response to a field didn't converge with the k-points of our usual mesh, and no finer one was run.", "Electronic permittivity ε∞, with the ions held: 8.37 along b, and from 8.53 to 8.96 in the plane of a and c, with a mean of 8.62. Well below the gap and above the vibrations, the mean gives a refractive index of 2.936, and the birefringence is 0.101.", "Born charges in e, as means over directions, with their range over an element's sites: Ga +2.41 to +2.52, Al +2.33, As −2.10, Te −1.79 to −1.66.", "Where the gap without exact exchange is narrow or closed, as it is here, HSE06's electronic permittivity can be far off.", "The remaining notes are on the crystal's structure and ground state.", "In r²SCAN+rVV10, a gap as narrow as this crystal's is often half the real one, or less."]}, "run_times": {"this_property": ["HSE06 single point (7 atoms, 48 k-points): 35 s on 16 vCPUs (Intel Xeon).", "HSE06 DFPT permittivity and Born charges with their ground state (7 atoms, 48 k-points): 9.2 min on 16 vCPUs (AMD EPYC).", "Together these used 2.6 vCPU-hours."]}}